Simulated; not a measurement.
{"formula": "C7H9NO3", "space_group": "P2_12_12_1", "property": "effective masses", "method": {"name": "r²SCAN+rVV10 without spin–orbit coupling or phonons, as the bare bands' conductivity masses, averaged over each edge's carriers at 300 K", "program": "The DFT code and BoltzTraP2 26.3.1"}, "notes": ["A carrier's mass is the harmonic mean over directions.", "The distance to the next band is the least at one k-point, among the states within 0.1 eV of the edge.", "A density-of-states mass gives the effective density of states at 300 K, and can lie under the conductivity mass where a band isn't parabolic.", "Values are capped at 50 mₑ. A heavier mass is only rough, and the interpolation's noise can make it far too light.", "Coordinates of k are in the reciprocal axes of the conventional cell.", "The remaining notes are on the crystal's structure and ground state.", "In a crystal of molecules, the gap in r²SCAN+rVV10 was typically 35 to 45% narrower than by G₀W₀ in our tests."], "structure": {"cell": {"a": 5.399, "b": 9.701, "c": 13.161}, "sites": [["C", "4a", 0.0492, 0.1442, 0.0794], ["C", "4a", 0.0925, 0.998, 0.7164], ["C", "4a", 0.0926, 0.841, 0.7063], ["C", "4a", 0.0915, 0.0142, 0.5216], ["C", "4a", 0.1388, 0.0038, 0.0528], ["C", "4a", 0.1572, 0.2141, 0.171], ["C", "4a", 0.1825, 0.0693, 0.6214], ["H", "4a", 0.0341, 0.4279, 0.9839], ["H", "4a", 0.0102, 0.9423, 0.0087], ["H", "4a", 0.0515, 0.3077, 0.8465], ["H", "4a", 0.0476, 0.7962, 0.7799], ["H", "4a", 0.0184, 0.1983, 0.2312], ["H", "4a", 0.0934, 0.5346, 0.7648], ["H", "4a", 0.1625, 0.3247, 0.1557], ["H", "4a", 0.2054, 0.1803, 0.6238], ["H", "4a", 0.2135, 0.0297, 0.7792], ["O", "4a", 0.1245, 0.6939, 0.4671], ["O", "4a", 0.1326, 0.5912, 0.1144], ["O", "4a", 0.1809, 0.215, 0.4336], ["N", "4a", 0.0457, 0.1141, 0.4415]], "relaxed_in": "r²SCAN+rVV10", "starting_structure": "a measured one from the Crystallography Open Database"}, "values": {"electron_mass_mₑ": 32, "electron_masses_by_direction_mₑ": {"along a": 20, "along c": 39, "along b": "over 50"}, "electron_density_of_states_mass_mₑ": 22, "effective_density_of_conduction_states_at_300_K_per_cm3": 2.5e+21, "conduction_bottom_at": "near k = (0.35, 0, 0)", "distance_to_the_next_conduction_band_eV": 0.0, "hole_mass_mₑ": 16, "hole_masses_by_direction_mₑ": {"along a": 7.0, "along b": 27, "along c": "over 50"}, "hole_density_of_states_mass_mₑ": 13, "effective_density_of_valence_states_at_300_K_per_cm3": 1.2e+21, "valence_top_at": "zone-boundary point k = (0.5, 0, 0.5)", "distance_to_the_next_valence_band_eV": 0.0}, "ground_state": {"method": "r²SCAN+rVV10", "program": "dft", "energy_above_hull_meV_per_atom": 371, "magnetic_order": "none"}, "notes_on_the_results": {"notes": ["Electrons, whose edge lies at a point near k = (0.35, 0, 0): 19.6 mₑ along a, 39.4 along c and 57 along b, with a harmonic mean of 32.0. Their density-of-states mass, with all bands and valleys, is 21.5 mₑ. At the edge's own wavevector, the next band lies 0.05 eV higher. Among the states within 0.1 eV of the edge, that vertical distance falls to zero.", "Holes, whose edge lies at the zone-boundary point k = (0.5, 0, 0.5): 6.99 mₑ along a, 27.0 along b and 80 along c, with a harmonic mean of 15.6. Their density-of-states mass, with all bands and valleys, is 13.3 mₑ. Two bands meet at the edge, to within 5 meV.", "The remaining notes are on the crystal's structure and ground state.", "Its volume ends 6% smaller than in the measured structure from which it began. The calculation leaves out thermal and zero-point expansion."], "on_the_method": {"known_error": "We have no test on crystals of molecules or on bands as narrow as its electrons' and holes', whose masses depend strongly on the functional, and whose real carriers often hop as small polarons."}}, "run_times": {"this_property": ["r²SCAN+rVV10 single point with band energies, 6 runs (80 atoms, 16 k-points): from 13 s (bands at 1 k-point) to 4.0 min (bands at 320 k-points) on 16 vCPUs, summing to 8.7 min.", "BoltzTraP2, band interpolation and Boltzmann transport (80 atoms, 8 bands, 108 irreducible k-points): 3 s on 4 vCPUs (AMD EPYC).", "Together these used 2.3 vCPU-hours."]}}